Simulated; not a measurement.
{"formula": "Sc3Co2", "space_group": "P-3m1", "property": "magnetic ground state among collinear orders", "method": {"name": "r²SCAN", "program": "dft", "known_error": "On metals of V to Ni other than oxides and halides in our tests, it told rightly whether a magnet has a net moment or is an antiferromagnet in 82 of 96, made strong magnets' net moments 14% too large on average, and gave moments to 13 of 22 that have no magnetic order. Its competing phases and elements may have used any of our builds. Put on one zero, their energies agreed within 0.13 meV per atom in nine of ten, but about one magnetic run in fifty ended in another state."}, "notes": ["The moments are spins alone, and a site's is that within a sphere whose radius is about 0.4 of its atom's shortest bond.", "r²SCAN puts the magnetic metals Cr, Fe and Co too low in energy beside many of their compounds, so one that has been made can seem unstable, most of all where that element is among its competing phases.", "Plain r²SCAN's moments in the antiferromagnetic metals that we tested were about right where the measured ones are large, but 1 to 2 μB too high where those are about 2 μB or less. Plain r²SCAN also gives moments, small or large, to many metals that have no magnetic order."], "caution": "Some of these results are doubtful; see the notes after them.", "values": {"magnetic_order": "antiferromagnetic", "kind_of_order_is_decided_in_this_method": true, "net_moment_μB_per_formula_unit": 0.0, "site_moments_μB": {"Co": [0.8, -0.8]}, "list_of_orders": [{"order": "the ground state's order (spins opposed in 1/3 of the Co–Co pairs at 2.98 Å and 2/3 at 4.56 Å)", "energy_meV_per_magnetic_atom": -12.1}, {"order": "spins opposed in all of the Co–Sc1 pairs at 2.62 Å, none of the Co–Co pairs at 2.98 Å and all at 4.56 Å (0.2 μB on Sc)", "energy_meV_per_magnetic_atom": -6.5}, {"order": "spins opposed in 1/3 of the Co–Co pairs at 2.98 Å and 1/3 at 4.56 Å (0.4 μB on Co)", "energy_meV_per_magnetic_atom": -0.5}, {"order": "no moments", "energy_meV_per_magnetic_atom": 0}]}, "structure": {"cell": {"a": 4.378, "c": 5.385}, "sites": [["Sc", "1a", 0, 0, 0], ["Sc", "2d", "1/3", "2/3", 0.337], ["Co", "2d", "1/3", "2/3", 0.8502]], "relaxed_in": "r²SCAN", "starting_structure": "a calculated one from the Alexandria database"}, "ground_state": {"method": "r²SCAN", "program": "dft", "energy_above_hull_meV_per_atom": 153}, "notes_on_the_results": {"notes": ["By their coarse meshes of k-points, the list's energies can be several meV off.", "Another structure of this formula, one built by analogy in space group Pnnm, lies 40 meV per atom below the crystal.", "Spins are opposed in 1/3 of the Co–Co pairs at 3.00 Å. The spins form alternating (011) layers, 3.1 Å apart.", "This is the lowest state found from ten collinear starts. The list's distances and energies, per Co, are from rougher runs with fewer k-points, on the structure relaxed from parallel spins. With the two compared states relaxed and with the full k-points, this state lies 16.6 meV per Co below the state without moments.", "In its magnetic order, a distortion strains the crystal by up to 0.6%, which is averaged out in the structure that is given."]}}